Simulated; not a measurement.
{"formula": "Pa2O4S", "space_group": "R-3m", "property": "orbital make-up of the electronic states", "method": {"name": "r²SCAN, with Löwdin's projections of the states", "program": "our DFT code", "known_error": "In our tests on 61 crystals, our DFT code and VASP agreed within 0.05 eV on a centre and 1 point on a share nine times in ten, but another choice of orbitals often changes a share by 10 to 60% of itself, and typically moves a centre by 0.1 eV, or by 0.3 for an early metal's d and 0.7 for a metal's p."}, "notes": ["Our DFT code projects the states on free atoms' orbitals, made orthogonal by Löwdin's method, and our own script averages over energy, so counts and shares are approximate.", "A shell's centre is the mean energy of the middle 80% of its filled states, over all its element's atoms, and its marks are the means around their 10% and 90% points. Its count includes its share of the bonds, so a formally empty shell has one too.", "What a shell has below the lowest energy that is counted, as in the 2s bands of N, O and F, is left out, so its count can be short.", "Energies are from the valence-band top, and states are counted down to −12 eV. A shell may have gaps between its marks, so its centre is a mean and needn't be a level. Weight in a distant band can pull a mark far out, and the centre too.", "In reality the 5f states of Pa are much changed by spin–orbit coupling and by correlation, which are left out, so their figures are only a rough guide.", "The shares of the highest filled and the lowest empty state are means over any states that are degenerate with them. Those within 0.3 eV can differ, since a flatter band nearby can outweigh that state.", "The rest of the states lies in shells that aren't named, such as most elements' outer s, or in no orbital, as between the atoms. Most metals' empty p shells aren't projected on, so their neighbours' counts and shares take in part of that weight.", "The d shell of Pa is wide enough to take in part of the neighbours' states, so its weight in the filled states can be too high.", "The remaining notes are on the crystal's structure and ground state.", "Few compounds of Pa have been made, so a missing competing phase is likelier than usual.", "Where empty 5f levels set the gap, that in r²SCAN can be far narrower than a hybrid functional's, and we haven't tested it against measurement.", "With spin–orbit coupling a gap in r²SCAN is usually too narrow, so it needn't be nearer the real one than the gap without."], "caution": "The crystal's structure or ground state is in some doubt; see the notes after the results.", "values": {"filled_shells": {"Pa 6d": {"electrons_per_atom": 1.7, "centre_eV": -4.7, "lower_mark_eV": -8.0, "upper_mark_eV": -1.9}, "Pa 5f": {"electrons_per_atom": 1.4, "centre_eV": -3.17, "lower_mark_eV": -5.2, "upper_mark_eV": -1.2}, "O 2p": {"electrons_per_atom": 4.5, "centre_eV": -3.81, "lower_mark_eV": -5.8, "upper_mark_eV": -1.9}, "S 3p": {"electrons_per_atom": 4.5, "centre_eV": -1.49, "lower_mark_eV": -3.8, "upper_mark_eV": -0.5}}, "shares_within_0.3_eV_of_the_valence_band_top_percent": {"S 3p": 69, "O 2p": 19, "Pa 5f": 5, "Pa 6d": 4, "the rest": 3}, "shares_within_0.3_eV_of_the_conduction_band_bottom_percent": {"Pa 5f": 95, "Pa 6d": 2, "O 2p": 1, "S 3p": 1, "the rest": 1}, "shares_of_the_highest_filled_state_percent": {"S 3p": 71, "O 2p": 19, "Pa 5f": 7, "Pa 6d": 1, "the rest": 2}, "shares_of_the_lowest_empty_state_percent": {"Pa 5f": 97, "Pa 6d": 1, "S 3p": 1, "the rest": 1}}, "structure": {"cell": {"a": 3.856, "c": 22.373}, "sites": [["Pa", "6c", 0, 0, 0.2369], ["O", "6c", 0, 0, 0.1385], ["O", "6c", 0, 0, 0.4234], ["S", "3a", 0, 0, 0]], "relaxed_in": "r²SCAN", "starting_structure": "a calculated one from the Alexandria database"}, "ground_state": {"method": "r²SCAN", "program": "our DFT code", "energy_above_hull_meV_per_atom": 17, "magnetic_order": "none"}, "notes_on_the_results": {"notes": ["The remaining notes are on the crystal's structure and ground state.", "The crystal lies 17 meV per atom above another structure of this formula, one from our own calculations in space group Cmmm."]}, "run_times": {"this_property": ["Our DFT code, r²SCAN single point with density of states (7 atoms, 8×8×8 k-mesh, 17×17×17 k-mesh for the density of states): 7 s on 16 vCPUs (AMD EPYC)."]}}